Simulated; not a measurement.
{"formula": "TmBi2O4I", "space_group": "P4/mmm", "property": "Seebeck coefficient against doping and temperature", "of": {"carriers": "holes"}, "method": {"name": "Boltzmann equation at a constant relaxation time, on HSE06's bands without spin–orbit coupling, as our own script fitted them to its levels and r²SCAN's", "program": "Our DFT code and BoltzTraP2 26.3.1", "known_error": "In our only tests with gaps over 1 eV in r²SCAN, on three oxides and TiCoSb, whose gaps reach 2.2 eV, it fell short of all 14 measured coefficients, typically by a third. Those tests were with spin–orbit coupling."}, "notes": ["BoltzTraP2 interpolated the bands from 266 k-points that symmetry leaves distinct, and misses further points near the edges by about 1 meV.", "Each mass is that of one parabolic band with as many holes and the same conductivity or Seebeck coefficient.", "While one sign of carrier conducts, the coefficient depends on how the relaxation time changes with energy, and not on its length. The second set of values has scattering in proportion to the density of states, which in doped crystals missed measurements by more, nearly always falling short, and sometimes had the wrong sign.", "The highest power factor is sought among the dopings of 10¹⁷ to 10²¹ per cm³ that give the coefficient the carriers' own sign, and leave the Fermi level within 0.5 eV of the gap.", "Doping only moves the Fermi level in the static crystal's bands, which is crude at 10²¹ per cm³. Phonon drag and polarons are left out, and whether the crystal can be so doped or so heated isn't calculated.", "The remaining notes are on the crystal's structure and ground state.", "Tm is calculated as trivalent, with its 4f electrons held in the core, so their moment and levels are left out. Its PAW file is pslibrary's, regenerated with an added f projector that was set by agreement with VASP.", "Tm's empty 4f level may really lie below the conduction band, and narrow the gap.", "The gap in r²SCAN is typically 20 to 30% too narrow, by our tests.", "With spin–orbit coupling a gap in r²SCAN is usually too narrow, so it needn't be nearer the real one than the gap without.", "The ground state's values with spin–orbit coupling are our DFT code's without it, plus the changes that VASP finds in r²SCAN, since our DFT code can't add it with our PAW files that hold 4f electrons in the core."], "caution": "Some of these results are doubtful; see the notes after them.", "structure": {"cell": {"a": 3.879, "c": 9.663}, "sites": [["Tm", "1a", 0, 0, 0], ["Bi", "2h", 0.5, 0.5, 0.2527], ["O", "4i", 0, 0.5, 0.1383], ["I", "1b", 0, 0, 0.5]], "relaxed_in": "r²SCAN", "starting_structure": "a measured one from the Crystallography Open Database"}, "values": {"net_doping_per_cm3": [1e+18, 1e+19, 1e+20, 1e+21], "seebeck_coefficient_microvolt_per_K": {"300 K": [597, 399, 202, 46], "600 K": [665, 467, 270, 97], "900 K": [714, 516, 319, 140]}, "seebeck_coefficient_with_scattering_by_density_of_states_microvolt_per_K": {"300 K": [581, 383, 186, 17], "600 K": [636, 438, 240, 53], "900 K": [674, 475, 277, 90]}, "seebeck_coefficient_by_axis_microvolt_per_K": {"a": {"300 K": [597, 399, 202, 45], "600 K": [663, 465, 268, 92], "900 K": [709, 511, 314, 132]}, "c": {"300 K": [876, 689, 535, 252], "600 K": [980, 781, 574, 297], "900 K": [941, 742, 539, 299]}}, "conductivity_over_relaxation_time_1e18_per_ohm_m_s": {"300 K": [0.043, 0.42, 4.2, 32], "600 K": [0.037, 0.37, 3.6, 30], "900 K": [0.032, 0.32, 3.2, 27]}, "conductivity_over_relaxation_time_by_axis_1e18_per_ohm_m_s": {"a": {"300 K": [0.064, 0.64, 6.2, 48], "600 K": [0.055, 0.55, 5.4, 44], "900 K": [0.047, 0.47, 4.7, 39]}, "c": {"300 K": [4.9e-05, 0.00049, 0.0058, 0.81], "600 K": [0.00069, 0.007, 0.079, 2.3], "900 K": [0.0022, 0.022, 0.23, 3.9]}}, "fermi_level_below_the_valence_band_top_eV": {"300 K": [-0.13, -0.07, 0.0, 0.15], "600 K": [-0.3, -0.18, -0.05, 0.13], "900 K": [-0.49, -0.31, -0.12, 0.11]}, "conductivity_mass_in_electron_masses": {"300 K": [0.66, 0.66, 0.68, 0.88], "600 K": [0.76, 0.76, 0.78, 0.95], "900 K": [0.87, 0.87, 0.89, 1.0]}, "seebeck_mass_in_electron_masses": {"300 K": [2.2, 2.2, 2.1, 1.6], "600 K": [1.9, 1.9, 1.9, 1.7], "900 K": [1.8, 1.8, 1.8, 1.8]}, "highest_power_factor_over_relaxation_time_1e10_W_per_m_K2_s": {"300 K": 17, "600 K": 34, "900 K": 54}, "doping_at_that_power_factor_per_cm3": {"300 K": 1e+20, "600 K": 4e+20, "900 K": 8e+20}, "seebeck_coefficient_at_that_power_factor_microvolt_per_K": {"300 K": 170, "600 K": 166, "900 K": 158}}, "ground_state": {"method": "r²SCAN", "program": "our DFT code", "energy_above_hull_meV_per_atom": 0, "magnetic_order_without_4f_moments": "none"}, "notes_on_the_results": {"notes": ["The bands are r²SCAN's, corrected by a fit to HSE06's own levels at 58 k-points. Near the edges the fit misses a point that is left out of it by about 2 meV, on average.", "The bands have a gap of 2.22 eV, against a gap of 1.80 eV in r²SCAN. The 4f electrons of Tm are held in the core. That leaves out their moments, which would scatter the carriers, and their levels, which may lie in the gap and trap them.", "Within 0.3 eV of their top, the valence bands have maxima at X (2 valleys). Valleys with a barrier of under 15 meV between them count as one.", "These bands leave out spin–orbit coupling, which our DFT code can't give with the PAW files that we made to hold 4f in the core. It would change the coefficient wherever it splits or moves a band's edge. In VASP's r²SCAN, the bands have a gap of 1.43 eV with it, and a gap of 1.79 eV without.", "The values without an axis are for grains of all orientations side by side. It can conduct under 5% as well along c as it does at best, so the coefficient there is of little use.", "The remaining notes are on the crystal's structure and ground state.", "The ground state's band edges weren't searched for again with spin–orbit coupling, so its gap with that may be too wide."]}, "run_times": {"this_property": ["Our DFT code, r²SCAN single point with band energies, 7 runs (8 atoms, 72 k-points): from 4 s (bands at 3 k-points) to 12 s (bands at 127 k-points) on 4 vCPUs (Intel Xeon), summing to 52 s.", "Gaussian-process model of a hybrid's correction to the bands, 3 runs: 1 s each on 4 vCPUs (Intel Xeon), summing to 3 s.", "Our DFT code, HSE06 single point with band energies, 2 runs (8 atoms, 36 k-points, light settings): 89 s (bands at 20 k-points) and 2.0 min (bands at 28 k-points) on 16 vCPUs (AMD EPYC).", "BoltzTraP2, band interpolation and Boltzmann transport (8 atoms, 4 bands, 266 irreducible k-points): 10 s on 4 vCPUs (AMD EPYC).", "BoltzTraP2, band interpolation and search for valleys (8 atoms, 4 bands, 266 irreducible k-points): 7 s on 4 vCPUs (Intel Xeon).", "Together these used 61 vCPU-minutes."]}}